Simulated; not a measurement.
{"formula": "CeRh3", "space_group": "Pm-3m", "property": "plasma frequency and Fermi velocity", "method": {"name": "r²SCAN", "program": "The DFT code and BoltzTraP2 26.3.1", "known_error": "In our tests on 28 metals, its plasma frequencies missed the measured ones by 13% in the median and were mostly too high, most of all in the magnets Fe and FeSn, at 1.7 and 2.6 times the measured."}, "notes": ["BoltzTraP2 interpolated the bands from 140 irreducible k-points. The sums over the Fermi surface are at 300 K, without spin–orbit coupling. The plasma frequency is Drude's, unscreened. All electrons are taken to have one mean free path λ, which isn't calculated. Correlations that make electrons heavier are left out.", "Where Ce's 4f states lie at the Fermi level, their correlation can make the real velocity and plasma frequency far lower.", "The remaining notes are on the crystal's structure and ground state.", "r²SCAN leaves the 4f electron of trivalent Ce at the Fermi level, which can make an insulator a metal. A partly filled 4f shell has several states in r²SCAN, and a calculation can end in one that is up to 0.1 eV per atom above the lowest."], "caution": "The crystal's structure or ground state is in some doubt; see the notes after the results.", "values": {"plasma_frequency_eV": 5.44, "rms_fermi_velocity_1e5_m_per_s": 4.9, "resistivity_times_mean_free_path_1e-16_ohm_m2": 8.33}, "structure": {"cell": {"a": 4.032}, "sites": [["Ce", "1a", 0, 0, 0], ["Rh", "3c", 0, 0.5, 0.5]], "relaxed_in": "r²SCAN", "starting_structure": "a measured one from the Crystallography Open Database"}, "ground_state": {"method": "r²SCAN", "program": "dft", "energy_above_hull_meV_per_atom": 0, "magnetic_order": "none"}, "notes_on_the_results": {"notes": ["On their own k-mesh, these sums have 0.77 states per eV and atom at the Fermi level.", "The remaining notes are on the crystal's structure and ground state.", "Learned potentials relaxed some other structures of this formula and put them higher, and DFT didn't calculate them, so one may still be lower."]}, "run_times": {"this_property": ["r²SCAN single point with band energies, 3 runs (4 atoms, 686 k-points): from 9 s (bands at 55 k-points) to 12 s (bands at 320 k-points) on 4 vCPUs (AMD EPYC), summing to 31 s.", "BoltzTraP2, band interpolation and Boltzmann transport, 2 runs (4 atoms, 5 bands): 6 s (55 irreducible k-points) and 6 s (140 irreducible k-points) on 4 vCPUs (AMD EPYC).", "Together these used 2.9 vCPU-minutes."]}}